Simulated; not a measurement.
{"formula": "RbBaTaS4", "space_group": "Pnma", "property": "spin–orbit splittings at the band edges", "method": {"name": "r²SCAN with spin–orbit coupling", "program": "dft", "known_error": "In our tests on 11 semiconductors with no atom heavier than tellurium, r²SCAN's split-off energies were typically 5% under the measured ones (in Carrier and Wei, arXiv:cond-mat/0403409), while its gaps are usually too narrow, and its spin splittings have had only one test against measurement (Sakano et al., arXiv:1205.3005)."}, "notes": ["The bands, and so the gap, were made self-consistent with spin–orbit coupling, with no atom moved.", "The crystal has an inversion, which with time reversal keeps every level twofold, so no band's spins are split.", "Coordinates of k are in the reciprocal axes of the conventional cell.", "The remaining notes are on the crystal's structure and ground state.", "The gap in r²SCAN+rVV10 is typically 20 to 30% too narrow, by our tests."], "structure": {"cell": {"a": 9.342, "b": 7.019, "c": 12.456}, "sites": [["Rb", "4c", 0.1358, 0.25, 0.0897], ["Ba", "4c", 0.4792, 0.25, 0.8245], ["Ta", "4c", 0.2306, 0.25, 0.4211], ["S", "4c", 0.3065, 0.25, 0.5941], ["S", "4c", 0.4878, 0.25, 0.0863], ["S", "8d", 0.1826, 0.0099, 0.8375]], "relaxed_in": "r²SCAN+rVV10", "starting_structure": "a calculated one from the Materials Project"}, "values": {"r²SCAN_gap_without_the_coupling_eV": 2.79, "r²SCAN_gap_with_the_coupling_eV": 2.77, "valence_top_at": "Γ", "conduction_bottom_at": "near k = (0, 0, 0.25)", "valence_spin_splitting_meV": 0, "valence_spin_splitting_coefficient_α_eV_Å": 0, "conduction_spin_splitting_meV": 0, "conduction_spin_splitting_coefficient_α_eV_Å": 0}, "ground_state": {"method": "r²SCAN+rVV10", "program": "dft", "energy_above_hull_meV_per_atom": 0, "magnetic_order": "none"}, "notes_on_the_results": {"notes": ["Without the coupling, neither edge is a threefold level that lies clear of the other bands, so no split-off energy is given."]}, "run_times": {"this_property": ["r²SCAN single point (28 atoms, 12 k-points): 29 s on 4 vCPUs (AMD EPYC).", "r²SCAN single point (28 atoms, 48 k-points): 12 s on 16 vCPUs (AMD EPYC).", "r²SCAN single point with band energies, 2 runs (28 atoms, 12 k-points): 21 s (bands at 44 k-points) and 23 s (bands at 27 k-points) on 16 vCPUs (AMD EPYC).", "r²SCAN+SOC single point with band energies (28 atoms, 12 k-points, with a search for the band edges over many further k-points): 51 s on 16 vCPUs (AMD EPYC).", "Together these used 30 vCPU-minutes."]}}